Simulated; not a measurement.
{"material": "amorphous Si₅₁H₄₉ at 1.983 g/cm³", "family": "covalent amorphous films", "design": {"base": "Si", "second": "H", "second_percent": 49, "third": null, "third_percent": 0, "fourth": null, "fourth_percent": 0, "packing": 98}, "nominal_atomic_percent": {"H": 49.0, "Si": 51.0}, "method": "One cell of this glass, which learned potentials quenched from the melt and DFT then relaxed. One cell's values scatter about the glass's. Springs hindered gas molecules from forming while it was hot, and where there is Si they also hinder any O from bonding to C or H. The density is an input. So fast a quench leaves far more dangling bonds than a real film has, and the composition may really crystallise or unmix. VASP then calculated the cells in r²SCAN+rVV10 at one k-point, without spin. A learned potential proposes how the ions follow a strain or a field, and directions in which it slides are pinned. That can leave one cell's modulus a fifth too high. The moduli are Voigt's averages, an upper bound. Neighbours are counted within 0.4 Å of the sum of their covalent radii but not across four-membered rings, and their means are over the atoms other than hydrogen. The mean bond length averages each kind of bond's median, and leaves out bonds to hydrogen. The formation energy is from the elements' crystals and molecules, with no correction. The electrons' responses are plain r²SCAN's. The spectrum is of independent electrons on a finer mesh, with the empty bands raised by HSE06's shift. The index is at 633 nm, from ε∞ in a finite field, with that spectrum's dispersion.", "check_against_measurements": {"summary": "Against measurements on deposited films, at their measured densities, this method's mean error, and its root-mean-square error in a change, were: Young's modulus 15% high and 31% (9 cases, and 4 with no value); index 31% high and 76% (10 cases, and 7 with no value); dielectric constant κ 4% low and 23% (13 cases, and 1 with no value). Over amorphous materials of all sorts, they were 1% high and 2% for 50 bond lengths, and 1% high and 13% for 53 coordination numbers. The index did no better than predicting no change. No formation energy or thermal conductivity was compared.", "properties": {"Young's modulus": {"bar": "missed, with an error in a change of 31%, against a bar of 22% and 143% for predicting no change", "least_change_taken_as_resolved": "37%"}, "dielectric constant κ": {"bar": "missed, with an error in a change of 23%, against a bar of 15% and 40% for predicting no change", "least_change_taken_as_resolved": "27%"}, "mean bond length": {"bar": "missed, with an error in a change of 2.7% among films, against a bar of 2% and 22% for predicting no change", "least_change_taken_as_resolved": "4%"}, "mean coordination number": {"bar": "missed, with an error in a change of 13% (15% among films), against a bar of 10% and 69% for predicting no change", "least_change_taken_as_resolved": "17%"}}, "failed": {"refractive index": "an error in a change of 76%, against a bar of 3.5% and 18% for predicting no change"}}, "atoms_in_the_cell": {"H": 74, "Si": 77}, "density_g_per_cm3": 1.983, "youngs_modulus_gpa": 68.078, "mean_coordination": 3.987, "mean_bond_length_angstrom": 2.316, "formation_energy_ev_per_atom": 0.193, "pressure_gpa": 5.334, "static_dielectric_constant": 10.009, "refractive_index": 3.121, "bulk_modulus_gpa": 55.203, "shear_modulus_gpa": 26.296, "electronic_dielectric_constant": 8.313, "hse06_gap_between_levels_at_gamma_ev": 1.203, "failures": [], "structure_from_the_learned_potential": {"cubic_cell_side_angstrom": 12.327, "positions_angstrom": {"H": [[4.997, 11.758, 5.841], [5.941, 3.34, 10.575], [7.422, 4.274, 8.99], [5.417, 5.802, 0.802], [0.611, 7.071, 12.236], [6.542, 0.629, 4.176], [2.301, 9.967, 9.282], [6.581, 9.522, 0.537], [0.101, 6.341, 6.452], [1.981, 9.636, 3.366], [3.55, 4.64, 3.664], [5.101, 4.918, 8.974], [8.591, 1.886, 8.523], [10.498, 5.332, 9.854], [2.437, 1.417, 8.514], [1.23, 8.383, 10.462], [6.864, 3.0, 5.019], [3.726, 10.162, 4.728], [10.044, 4.976, 7.588], [4.266, 0.536, 1.279], [1.206, 9.264, 0.427], [6.447, 5.79, 7.554], [6.03, 7.81, 9.393], [4.71, 5.981, 6.323], [3.249, 1.405, 2.701], [8.362, 4.109, 10.692], [7.987, 11.249, 3.305], [1.382, 4.596, 6.12], [1.631, 3.14, 3.771], [6.351, 10.069, 10.234], [3.31, 3.686, 6.798], [9.701, 12.156, 1.238], [12.287, 5.008, 3.497], [1.844, 5.813, 3.081], [5.54, 7.92, 7.502], [2.308, 3.625, 2.216], [2.552, 5.924, 5.264], [5.38, 8.15, 1.692], [8.159, 6.205, 9.921], [7.072, 0.656, 2.004], [11.264, 6.698, 2.873], [8.021, 8.402, 9.118], [4.013, 2.182, 10.899], [6.124, 10.434, 2.313], [4.059, 9.568, 3.016], [1.967, 11.739, 8.233], [0.803, 5.298, 1.288], [5.92, 6.108, 10.975], [7.81, 10.963, 1.157], [3.13, 3.654, 9.006], [7.253, 2.651, 2.975], [11.305, 1.132, 6.143], [11.598, 2.186, 10.916], [11.546, 11.874, 11.63], [9.358, 9.357, 5.689], [4.038, 2.564, 1.0], [1.722, 2.445, 10.544], [9.637, 2.864, 9.79], [12.283, 4.378, 11.627], [2.892, 5.784, 9.021], [8.746, 9.406, 7.539], [4.077, 4.228, 10.886], [10.365, 9.075, 7.876], [1.353, 7.99, 5.142], [4.334, 11.583, 8.093], [4.498, 9.42, 8.862], [5.344, 1.767, 2.02], [0.378, 5.941, 10.481], [7.441, 1.813, 10.717], [3.693, 7.984, 5.472], [4.847, 12.148, 3.48], [1.87, 5.065, 10.85], [3.17, 7.759, 3.378], [9.496, 7.331, 4.612]], "Si": [[3.875, 8.352, 11.618], [0.929, 7.95, 1.048], [0.891, 2.179, 4.632], [4.869, 11.977, 0.261], [10.506, 7.869, 10.923], [10.903, 6.979, 5.592], [2.545, 6.896, 2.37], [9.686, 9.254, 2.535], [10.11, 6.152, 0.21], [6.453, 8.258, 4.555], [11.887, 5.449, 9.363], [6.334, 5.964, 4.474], [4.145, 10.56, 6.091], [2.647, 0.984, 5.486], [8.567, 12.061, 6.183], [6.038, 3.793, 9.171], [9.442, 9.779, 11.649], [10.482, 10.891, 1.141], [7.588, 10.288, 7.334], [11.632, 1.287, 3.205], [7.894, 5.597, 2.824], [10.842, 12.124, 6.614], [3.255, 8.841, 9.424], [8.329, 0.969, 11.558], [5.212, 0.196, 8.837], [2.609, 2.919, 0.957], [11.262, 4.926, 4.567], [6.676, 4.719, 1.067], [5.973, 7.59, 10.849], [2.105, 12.003, 11.269], [0.185, 11.84, 1.968], [7.415, 5.574, 6.455], [8.057, 3.486, 5.772], [7.521, 8.575, 12.259], [6.962, 11.115, 9.356], [4.087, 0.718, 10.724], [9.454, 6.315, 7.271], [0.112, 10.497, 6.163], [11.907, 4.719, 0.696], [3.804, 6.399, 0.554], [8.7, 7.392, 1.56], [1.152, 1.125, 0.511], [0.056, 8.632, 4.774], [7.953, 0.215, 4.023], [10.857, 12.287, 8.94], [11.853, 9.114, 7.942], [8.749, 8.707, 4.515], [5.451, 9.198, 2.734], [2.546, 6.988, 8.229], [3.436, 6.696, 6.151], [7.078, 12.17, 0.772], [3.41, 0.158, 3.483], [9.043, 11.57, 10.217], [3.213, 10.378, 0.349], [9.3, 3.983, 3.88], [4.159, 2.735, 6.03], [2.018, 2.7, 9.115], [12.325, 3.427, 8.348], [12.297, 9.112, 10.197], [2.182, 10.799, 2.461], [8.588, 4.396, 12.119], [0.27, 6.975, 7.83], [2.133, 11.468, 6.79], [11.649, 8.118, 2.658], [11.678, 2.466, 1.162], [0.164, 3.743, 6.104], [10.919, 2.158, 9.6], [8.968, 7.293, 9.302], [7.975, 1.707, 7.194], [5.805, 9.059, 6.595], [2.94, 4.611, 11.738], [9.364, 1.821, 3.004], [0.029, 11.398, 10.468], [4.832, 4.116, 4.199], [5.916, 3.038, 2.451], [9.42, 2.366, 0.687], [5.733, 2.075, 7.626]]}}, "structure_relaxed_by_dft": {"cubic_cell_side_angstrom": 12.327, "positions_angstrom": {"H": [[5.078, 11.758, 5.837], [5.964, 3.262, 10.569], [7.475, 4.288, 9.024], [4.94, 6.073, 0.795], [0.41, 7.219, 12.295], [6.563, 0.691, 4.224], [2.139, 9.903, 9.148], [6.539, 9.533, 0.581], [0.061, 6.283, 6.47], [2.013, 9.63, 3.381], [3.599, 4.57, 3.497], [5.133, 4.942, 9.032], [8.62, 1.91, 8.581], [10.572, 5.359, 9.926], [2.509, 1.482, 8.23], [1.213, 8.303, 10.489], [6.942, 2.869, 4.981], [3.728, 10.157, 4.749], [10.029, 4.918, 7.651], [4.271, 0.603, 1.24], [1.053, 9.407, 0.495], [6.372, 5.66, 7.509], [5.928, 7.906, 9.429], [4.716, 5.99, 6.261], [3.309, 1.42, 2.717], [8.483, 4.056, 10.722], [7.996, 11.255, 3.372], [1.451, 4.625, 6.16], [1.732, 3.16, 3.85], [6.294, 10.169, 10.307], [3.391, 3.729, 6.707], [9.675, 12.184, 1.315], [12.307, 5.049, 3.508], [1.704, 5.851, 3.096], [5.559, 7.889, 7.518], [2.02, 3.67, 2.163], [2.571, 5.906, 5.17], [5.327, 8.108, 1.697], [8.116, 6.162, 9.971], [7.085, 0.637, 2.054], [11.196, 6.766, 2.902], [7.924, 8.338, 9.088], [4.059, 2.165, 10.977], [6.151, 10.388, 2.38], [4.061, 9.54, 3.074], [2.0, 11.793, 8.26], [0.83, 5.389, 1.166], [5.785, 6.157, 11.007], [7.797, 10.916, 1.189], [3.268, 3.612, 8.966], [7.388, 2.607, 2.928], [11.31, 1.121, 6.172], [11.772, 2.144, 10.925], [11.568, 11.75, 11.687], [9.292, 9.307, 5.737], [4.007, 2.679, 1.275], [1.84, 2.25, 10.409], [9.743, 2.855, 9.864], [12.172, 4.412, 11.58], [2.919, 5.756, 8.945], [8.778, 9.4, 7.616], [4.177, 4.188, 11.019], [10.39, 9.12, 7.852], [1.299, 7.938, 5.106], [4.367, 11.649, 8.072], [4.417, 9.498, 8.831], [5.498, 1.847, 1.796], [0.512, 6.027, 10.504], [7.455, 1.82, 10.764], [3.683, 8.004, 5.394], [4.905, 12.097, 3.434], [1.874, 4.707, 10.654], [3.156, 7.74, 3.285], [9.455, 7.255, 4.605]], "Si": [[3.734, 8.411, 11.573], [0.76, 8.088, 1.11], [0.957, 2.183, 4.67], [4.893, 11.972, 0.289], [10.441, 7.876, 10.912], [10.888, 6.965, 5.649], [2.354, 6.941, 2.337], [9.533, 9.303, 2.551], [10.089, 6.163, 0.198], [6.427, 8.151, 4.555], [11.965, 5.493, 9.442], [6.372, 5.859, 4.42], [4.211, 10.563, 6.09], [2.72, 0.966, 5.482], [8.583, 12.035, 6.229], [6.083, 3.816, 9.2], [9.406, 9.785, 11.693], [10.461, 10.921, 1.204], [7.603, 10.255, 7.378], [11.694, 1.366, 3.203], [7.887, 5.517, 2.722], [10.868, 12.101, 6.645], [3.181, 8.868, 9.363], [8.347, 0.974, 11.603], [5.243, 0.26, 8.827], [2.576, 2.925, 1.015], [11.296, 4.924, 4.593], [6.628, 4.847, 0.886], [5.846, 7.639, 10.881], [2.103, 12.017, 11.257], [0.195, 11.859, 2.009], [7.386, 5.474, 6.445], [8.103, 3.422, 5.744], [7.457, 8.58, 12.266], [6.957, 11.138, 9.378], [4.112, 0.704, 10.743], [9.407, 6.24, 7.296], [0.179, 10.507, 6.191], [11.903, 4.771, 0.683], [3.494, 6.44, 0.445], [8.654, 7.385, 1.548], [1.167, 1.12, 0.522], [0.017, 8.648, 4.809], [7.972, 0.237, 4.07], [10.875, 12.287, 8.966], [11.878, 9.109, 7.939], [8.718, 8.634, 4.547], [5.437, 9.15, 2.743], [2.566, 6.97, 8.16], [3.441, 6.702, 6.057], [7.1, 12.155, 0.819], [3.474, 0.152, 3.466], [9.048, 11.581, 10.246], [3.189, 10.421, 0.361], [9.342, 3.994, 3.876], [4.23, 2.745, 5.952], [2.131, 2.677, 9.019], [0.077, 3.477, 8.384], [12.289, 9.05, 10.201], [2.184, 10.804, 2.483], [8.624, 4.336, 12.171], [0.269, 6.969, 7.824], [2.215, 11.47, 6.828], [11.506, 8.213, 2.715], [11.737, 2.517, 1.144], [0.23, 3.77, 6.129], [11.026, 2.156, 9.638], [8.892, 7.251, 9.309], [8.034, 1.703, 7.239], [5.832, 9.017, 6.594], [2.898, 4.513, 11.687], [9.399, 1.821, 3.033], [0.04, 11.343, 10.474], [4.883, 4.035, 4.038], [6.121, 3.092, 2.28], [9.495, 2.353, 0.708], [5.782, 2.136, 7.607]]}}, "run_times": ["melt and quenches on learned NEPs in LAMMPS, and an anneal on PET-MAD-S 1.6, 6 runs (151 atoms): 6,267 to 8,680 s each on 4 vCPUs (AMD EPYC, Intel Xeon).", "r²SCAN+rVV10 relaxation in VASP, 6 runs (151 atoms): 478 to 954 s each on 16 vCPUs (AMD EPYC).", "r²SCAN response to a field in VASP, 4 runs (151 atoms): 418 to 770 s each on 16 vCPUs (AMD EPYC, Intel Xeon).", "r²SCAN+rVV10 force constants in VASP, 4 runs (151 atoms): 453 to 715 s each on 16 vCPUs (AMD EPYC, Intel Xeon).", "r²SCAN+rVV10 elastic constants in VASP, 6 runs (151 atoms): 557 to 1,004 s each on 16 vCPUs (AMD EPYC).", "HSE06 levels in VASP, 4 runs (151 atoms): 67 to 82 s each on 16 vCPUs (AMD EPYC).", "r²SCAN optical spectrum in VASP, 4 runs (151 atoms): 163 to 344 s each on 16 vCPUs (AMD EPYC)."]}